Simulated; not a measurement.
{"material": "amorphous Hf₀.₇Al₀.₃O₁.₈₅ on monolayer WSe₂", "family": "amorphous insulators on monolayer channels", "design": {"channel": "WSe2", "host": "Hf", "guest": "Al", "share": 0.3, "nitrogen": 0}, "what": "one periodic stack of amorphous Hf₀.₇Al₀.₃O₁.₈₅ and monolayer WSe₂, with two interfaces", "formula": "Al14Hf32W12H8O89Se24", "method": "A stack is periodic, with one perfect trigonal prismatic sheet of 12 formula units between the two faces of a film of the insulator. The film was melted and quenched alone by the learned potential PET-MAD, with every mass set to 25 u, and four hydrogens on each face, which extra anions balance (two H₂O in an oxide). Restraints kept it within 21 Å, the anions apart, and each hydrogen on an anion near its face. That potential, with D3's dispersion, laid the sheet on the film and set the stack's height. Then r²SCAN+rVV10 relaxed its atoms for up to about eight steps at Γ, and r²SCAN at one other k-point lined up the sheet and the film's middle by the potentials at their atoms. The insulator's edges are medians over 6 cells of the glass alone, which PET-MAD quenched and r²SCAN relaxed. They are from PBE0 with 1/ε∞ of exact exchange, in one snapshot of PET-MAD's zero-point and 300 K vibrations. The sheet is cut from the 2H crystal, as r²SCAN+rVV10 relaxes that. Its edges are the free sheet's in HSE06, each moved as spin–orbit coupling moves r²SCAN's. The code is our DFT code, but for the crystal, the spin–orbit shifts and the glass's ε∞, which are VASP's.", "check_against_measurements": {"summary": "This method failed its check, against 20 barriers for holes by photoemission on MoS₂ and WS₂ of one or more layers. A change of insulator was 1.31 eV off (root mean square), where 0.5 was allowed and predicting no change gives 1.28. The values were 1.0 eV off, and the worst, one each of TiO₂ and ZnO, 2.5 eV. Three changes of channel on silica were 0.95 eV off, against 0.57. Six conduction edges by internal photoemission were from 0.4 eV too low to 1.4 eV too high. These figures are from before hydrogen was tethered to the anions in the melt. The channel's gap, which the barrier for electrons subtracts, is unchecked, as are the density, the permittivity and the bonds.", "properties": {}}, "caveats": ["The barriers rest on the dipoles of the film's faces, which the potential and the assumed amount of hydrogen set, and the standard errors leave that out. The potential feels no long-range field, and nothing keeps a film unpolarised. So a stack's barriers are for the film's middle, between faces whose own can differ by 2 eV. An insulator that is grown on a sheet may meet it quite differently, and its screening of the sheet's gap isn't included.", "A stack has a gap if r²SCAN gives it over 0.3 eV at its one k-point. The others are averaged in, and the mean is unsound if they are the majority.", "By our own rule, a cell is partly crystallised if its cations' strongest Bragg peak is over half a perfect crystal's. Glassy ones have 0.15 to 0.4 of it, and some lie between.", "The hybrid's gaps of these glasses can miss those of real films by about 2 eV either way. Silica's is 9.9 eV against a measured 8.9 (Afanas'ev and Stesmans, 2000).", "The quick quench leaves defects in some films, such as molecules of water, or silicon with under four anions."], "this_stack": {"electron_barrier_ev": 2.062, "hole_barrier_ev": 2.552, "r2scan_gap_at_one_k_point_ev": 2.26}, "mean_of_all_stacks": {"electron_barrier_ev": 1.638, "hole_barrier_ev": 2.976, "percent_with_a_gap": 100.0}, "partly_crystallised": false, "strongest_bragg_peak_of_the_cations": 0.237, "closest_pair_across_without_hydrogen": {"atoms": "Se–O", "angstrom": 2.95}, "hydrogens_on_no_anion": 0, "oxygens_with_two_or_more_hydrogens": 0, "quench_ps": 14.4, "structure_from_learned_potential": {"lattice_angstrom": [[11.424, 0.0, 0.0], [-5.712, 9.894, 0.0], [0.0, 0.0, 24.055]], "sites_fractional": [["W", 0.1439, 0.6662, 0.0655], ["Se", 0.8116, 0.3347, 0.9984], ["Se", 0.8115, 0.3331, 0.1354], ["W", 0.3105, 0.0, 0.066], ["Se", 0.9768, 0.6655, 0.9965], ["Se", 0.9788, 0.6683, 0.1351], ["W", 0.1443, 0.1666, 0.0653], ["Se", 0.8108, 0.8321, 0.9956], ["Se", 0.8116, 0.834, 0.1341], ["W", 0.3094, 0.4987, 0.0645], ["Se", 0.978, 0.1673, 0.996], ["Se", 0.9774, 0.1655, 0.1346], ["W", 0.4763, 0.8324, 0.0649], ["Se", 0.1429, 0.4993, 0.9959], ["Se", 0.1451, 0.5002, 0.1346], ["W", 0.4773, 0.3331, 0.0662], ["Se", 0.1452, 0.0002, 0.9961], ["Se", 0.1437, 0.0002, 0.1347], ["W", 0.644, 0.6674, 0.0656], ["Se", 0.3121, 0.3327, 0.996], ["Se", 0.31, 0.3335, 0.1346], ["W", 0.8118, 0.9997, 0.0648], ["Se", 0.4774, 0.6662, 0.9958], ["Se", 0.4745, 0.6652, 0.1331], ["W", 0.644, 0.1666, 0.0662], ["Se", 0.31, 0.8338, 0.9966], ["Se", 0.3109, 0.8328, 0.1347], ["W", 0.8118, 0.5012, 0.0668], ["Se", 0.4779, 0.1668, 0.9973], ["Se", 0.4774, 0.1664, 0.1354], ["W", 0.9782, 0.8337, 0.0652], ["Se", 0.6451, 0.5005, 0.9985], ["Se", 0.6437, 0.5012, 0.1354], ["W", 0.9787, 0.3332, 0.066], ["Se", 0.6438, 0.0004, 0.9964], ["Se", 0.644, 0.9982, 0.1335], ["O", 0.7615, 0.9304, 0.4816], ["O", 0.5173, 0.5947, 0.3493], ["O", 0.8573, 0.0176, 0.5982], ["O", 0.3379, 0.7838, 0.541], ["Hf", 0.251, 0.7062, 0.7859], ["O", 0.422, 0.2399, 0.8255], ["O", 0.031, 0.7602, 0.6075], ["Hf", 0.3306, 0.2546, 0.7579], ["O", 0.2326, 0.7362, 0.6385], ["O", 0.6503, 0.8438, 0.8672], ["Al", 0.9906, 0.7691, 0.5378], ["O", 0.3282, 0.3414, 0.5677], ["O", 0.9753, 0.0951, 0.2861], ["Hf", 0.7636, 0.3634, 0.3461], ["O", 0.8433, 0.5251, 0.709], ["Hf", 0.8099, 0.1064, 0.5339], ["O", 0.6244, 0.6316, 0.4658], ["O", 0.2896, 0.2991, 0.6759], ["O", 0.1439, 0.2704, 0.3781], ["O", 0.4649, 0.4577, 0.7745], ["Hf", 0.264, 0.9098, 0.5987], ["O", 0.5483, 0.2713, 0.5001], ["O", 0.7976, 0.2979, 0.5119], ["Hf", 0.2833, 0.6002, 0.4882], ["O", 0.7647, 0.7614, 0.3479], ["Hf", 0.1234, 0.1139, 0.334], ["Hf", 0.0246, 0.3458, 0.3945], ["O", 0.7018, 0.3466, 0.7874], ["O", 0.8891, 0.916, 0.7902], ["Hf", 0.5895, 0.409, 0.8344], ["Hf", 0.03, 0.6336, 0.6657], ["Hf", 0.6899, 0.339, 0.6979], ["Hf", 0.9907, 0.9432, 0.62], ["Al", 0.6944, 0.312, 0.4636], ["O", 0.2379, 0.7146, 0.436], ["Hf", 0.5199, 0.941, 0.7123], ["O", 0.1702, 0.0493, 0.7651], ["O", 0.1265, 0.9491, 0.5455], ["Hf", 0.4589, 0.4393, 0.5004], ["O", 0.4887, 0.3922, 0.4138], ["Al", 0.9366, 0.842, 0.3618], ["Al", 0.7972, 0.8668, 0.7218], ["O", 0.4949, 0.28, 0.708], ["O", 0.0293, 0.3057, 0.6763], ["O", 0.7018, 0.4844, 0.3229], ["Hf", 0.6808, 0.6795, 0.6036], ["O", 0.0999, 0.6701, 0.8345], ["O", 0.9062, 0.1829, 0.4449], ["O", 0.946, 0.3961, 0.803], ["Hf", 0.0834, 0.3791, 0.7553], ["O", 0.6302, 0.2121, 0.3998], ["Hf", 0.3459, 0.4303, 0.3725], ["O", 0.3137, 0.4569, 0.4521], ["O", 0.6141, 0.7312, 0.2417], ["O", 0.4514, 0.8088, 0.3379], ["Hf", 0.9332, 0.5746, 0.7888], ["Al", 0.2873, 0.7037, 0.3655], ["O", 0.373, 0.0093, 0.5133], ["Al", 0.6106, 0.7693, 0.4972], ["Al", 0.2388, 0.145, 0.5519], ["Al", 0.2263, 0.9224, 0.3346], ["Al", 0.1783, 0.919, 0.7307], ["O", 0.7278, 0.9837, 0.3633], ["O", 0.5934, 0.4958, 0.5652], ["O", 0.9099, 0.1665, 0.7664], ["O", 0.1849, 0.5173, 0.5637], ["O", 0.922, 0.72, 0.4078], ["O", 0.797, 0.6086, 0.8263], ["Al", 0.5375, 0.8769, 0.8342], ["O", 0.1137, 0.1398, 0.5964], ["Hf", 0.7374, 0.7525, 0.8315], ["O", 0.0676, 0.471, 0.4612], ["O", 0.2729, 0.5357, 0.7774], ["Hf", 0.5578, 0.1447, 0.5724], ["O", 0.6291, 0.3177, 0.6185], ["Hf", 0.1727, 0.3432, 0.6156], ["O", 0.9935, 0.2751, 0.5612], ["O", 0.9649, 0.4822, 0.365], ["Al", 0.8408, 0.0158, 0.4213], ["Hf", 0.3953, 0.1329, 0.446], ["Hf", 0.451, 0.5991, 0.7286], ["O", 0.548, 0.5501, 0.6637], ["O", 0.299, 0.5229, 0.659], ["O", 0.4826, 0.7685, 0.6737], ["O", 0.6584, 0.7208, 0.7573], ["O", 0.8199, 0.7861, 0.6633], ["O", 0.4606, 0.9925, 0.6331], ["O", 0.4227, 0.5876, 0.5372], ["O", 0.7569, 0.1711, 0.8814], ["O", 0.099, 0.5679, 0.731], ["O", 0.9624, 0.0267, 0.695], ["O", 0.9991, 0.6369, 0.5053], ["O", 0.3093, 0.2865, 0.3062], ["Hf", 0.6119, 0.7835, 0.3182], ["Hf", 0.0326, 0.6315, 0.4214], ["O", 0.7106, 0.1788, 0.7099], ["O", 0.3736, 0.1478, 0.593], ["O", 0.9725, 0.996, 0.3931], ["O", 0.3712, 0.8062, 0.8617], ["O", 0.4335, 0.9757, 0.4163], ["O", 0.6496, 0.3568, 0.9022], ["Hf", 0.9788, 0.4402, 0.5441], ["O", 0.479, 0.7744, 0.4603], ["O", 0.6056, 0.0361, 0.514], ["Al", 0.8313, 0.095, 0.3055], ["O", 0.8743, 0.2515, 0.3338], ["O", 0.2881, 0.2001, 0.4831], ["Hf", 0.3746, 0.6837, 0.606], ["O", 0.6049, 0.7866, 0.5729], ["O", 0.3826, 0.9947, 0.3012], ["O", 0.2357, 0.5294, 0.3603], ["O", 0.5897, 0.0249, 0.7951], ["Hf", 0.4625, 0.3523, 0.6308], ["O", 0.6739, 0.9858, 0.2699], ["O", 0.732, 0.147, 0.6046], ["O", 0.0378, 0.7544, 0.7371], ["O", 0.4636, 0.7765, 0.773], ["O", 0.6397, 0.2034, 0.292], ["Hf", 0.6812, 0.5746, 0.393], ["O", 0.1554, 0.2559, 0.7811], ["O", 0.1652, 0.751, 0.3478], ["O", 0.071, 0.913, 0.3129], ["O", 0.7704, 0.4633, 0.426], ["Al", 0.0248, 0.0808, 0.7657], ["O", 0.1782, 0.9644, 0.6604], ["O", 0.2597, 0.0637, 0.3797], ["O", 0.5892, 0.5751, 0.8761], ["Hf", 0.8455, 0.1244, 0.6662], ["O", 0.3182, 0.8884, 0.743], ["O", 0.9346, 0.4743, 0.6173], ["Hf", 0.5353, 0.0222, 0.345], ["O", 0.7086, 0.9548, 0.7055], ["Hf", 0.7689, 0.2046, 0.8002], ["Al", 0.4437, 0.905, 0.4851], ["O", 0.8523, 0.785, 0.5551], ["H", 0.5803, 0.1987, 0.2626], ["H", 0.658, 0.9848, 0.2301], ["H", 0.3831, 0.2853, 0.2876], ["H", 0.613, 0.6483, 0.2334], ["H", 0.3342, 0.8179, 0.8959], ["H", 0.511, 0.5764, 0.8901], ["H", 0.6659, 0.2816, 0.9006], ["H", 0.8318, 0.2101, 0.9067]]}, "structure_after_r2scan": {"lattice_angstrom": [[11.424, 0.0, 0.0], [-5.712, 9.894, 0.0], [0.0, 0.0, 24.055]], "sites_fractional": [["W", 0.1237, 0.6723, 0.0701], ["Se", 0.7929, 0.3411, 0.0022], ["Se", 0.7915, 0.3396, 0.1405], ["W", 0.2915, 0.0068, 0.0705], ["Se", 0.9568, 0.6718, 0.0006], ["Se", 0.9587, 0.674, 0.1401], ["W", 0.1246, 0.1726, 0.0701], ["Se", 0.7916, 0.8387, 0.0001], ["Se", 0.7928, 0.8408, 0.1389], ["W", 0.2905, 0.5058, 0.0695], ["Se", 0.9585, 0.1737, 0.0006], ["Se", 0.9575, 0.1717, 0.1397], ["W", 0.4563, 0.838, 0.0694], ["Se", 0.1234, 0.5056, 0.0005], ["Se", 0.1253, 0.5067, 0.1398], ["W", 0.4581, 0.3395, 0.0705], ["Se", 0.1253, 0.0065, 0.0006], ["Se", 0.1246, 0.0064, 0.1399], ["W", 0.6243, 0.6735, 0.0702], ["Se", 0.2919, 0.339, 0.0005], ["Se", 0.2906, 0.3398, 0.1395], ["W", 0.7919, 0.0061, 0.0693], ["Se", 0.4577, 0.672, 0.9998], ["Se", 0.4553, 0.6718, 0.1386], ["W", 0.6244, 0.1737, 0.0704], ["Se", 0.2898, 0.8396, 0.0007], ["Se", 0.2909, 0.839, 0.1394], ["W", 0.7916, 0.5069, 0.0711], ["Se", 0.4581, 0.1733, 0.0008], ["Se", 0.4579, 0.173, 0.1403], ["W", 0.9587, 0.8397, 0.07], ["Se", 0.6253, 0.5066, 0.0018], ["Se", 0.6242, 0.5071, 0.1402], ["W", 0.9585, 0.3395, 0.0709], ["Se", 0.6237, 0.0063, 0.0005], ["Se", 0.6237, 0.0047, 0.1381], ["O", 0.7645, 0.9249, 0.4815], ["O", 0.523, 0.594, 0.3503], ["O", 0.8632, 0.0159, 0.5968], ["O", 0.3455, 0.7826, 0.5393], ["Hf", 0.2575, 0.7045, 0.7847], ["O", 0.4268, 0.2383, 0.8244], ["O", 0.0346, 0.758, 0.6063], ["Hf", 0.3355, 0.2526, 0.7571], ["O", 0.2378, 0.7338, 0.6363], ["O", 0.6577, 0.8461, 0.8654], ["Al", 0.9954, 0.7668, 0.5366], ["O", 0.3338, 0.3413, 0.566], ["O", 0.9785, 0.0901, 0.285], ["Hf", 0.7684, 0.3623, 0.3443], ["O", 0.8494, 0.5216, 0.7079], ["Hf", 0.8141, 0.1021, 0.5331], ["O", 0.6305, 0.6281, 0.4648], ["O", 0.2942, 0.2988, 0.6747], ["O", 0.1476, 0.2689, 0.3758], ["O", 0.47, 0.4559, 0.773], ["Hf", 0.2702, 0.9074, 0.5963], ["O", 0.5539, 0.2697, 0.4986], ["O", 0.8031, 0.2966, 0.5105], ["Hf", 0.2897, 0.5973, 0.4858], ["O", 0.7707, 0.7603, 0.3473], ["Hf", 0.1284, 0.1123, 0.3322], ["Hf", 0.027, 0.3411, 0.394], ["O", 0.704, 0.3442, 0.7871], ["O", 0.8948, 0.9155, 0.7888], ["Hf", 0.593, 0.4091, 0.8341], ["Hf", 0.0364, 0.6325, 0.6644], ["Hf", 0.6932, 0.3369, 0.6981], ["Hf", 0.9965, 0.9419, 0.6188], ["Al", 0.6999, 0.3102, 0.4619], ["O", 0.2434, 0.7149, 0.4358], ["Hf", 0.5245, 0.9387, 0.7109], ["O", 0.1754, 0.0475, 0.7634], ["O", 0.1314, 0.9471, 0.5438], ["Hf", 0.4659, 0.4359, 0.499], ["O", 0.4943, 0.3887, 0.4123], ["Al", 0.9427, 0.8406, 0.3605], ["Al", 0.8027, 0.8661, 0.7208], ["O", 0.497, 0.2758, 0.7065], ["O", 0.0346, 0.3034, 0.6751], ["O", 0.707, 0.4838, 0.3217], ["Hf", 0.6879, 0.6765, 0.6029], ["O", 0.1058, 0.6695, 0.8327], ["O", 0.9114, 0.1786, 0.4444], ["O", 0.9498, 0.3953, 0.8003], ["Hf", 0.0882, 0.3778, 0.7538], ["O", 0.6355, 0.2109, 0.3981], ["Hf", 0.3513, 0.4278, 0.3719], ["O", 0.3187, 0.4511, 0.4516], ["O", 0.6156, 0.725, 0.2423], ["O", 0.457, 0.8088, 0.3366], ["Hf", 0.9385, 0.5745, 0.7877], ["Al", 0.2951, 0.7052, 0.3654], ["O", 0.3781, 0.0067, 0.5119], ["Al", 0.6116, 0.7622, 0.4974], ["Al", 0.2439, 0.1433, 0.5504], ["Al", 0.2307, 0.9207, 0.3334], ["Al", 0.1833, 0.917, 0.729], ["O", 0.7343, 0.9795, 0.363], ["O", 0.5984, 0.4922, 0.5645], ["O", 0.9148, 0.1653, 0.766], ["O", 0.1925, 0.5158, 0.5609], ["O", 0.9274, 0.7176, 0.4062], ["O", 0.8012, 0.6076, 0.8251], ["Al", 0.5428, 0.8772, 0.8332], ["O", 0.1202, 0.1384, 0.5952], ["Hf", 0.743, 0.7529, 0.83], ["O", 0.0728, 0.4689, 0.4596], ["O", 0.2788, 0.5337, 0.7759], ["Hf", 0.5643, 0.1442, 0.5712], ["O", 0.635, 0.3154, 0.6184], ["Hf", 0.1775, 0.3412, 0.6139], ["O", 0.9981, 0.2732, 0.5604], ["O", 0.9702, 0.4793, 0.3635], ["Al", 0.8452, 0.0105, 0.4213], ["Hf", 0.4009, 0.1305, 0.4445], ["Hf", 0.4568, 0.5972, 0.7274], ["O", 0.5541, 0.5477, 0.663], ["O", 0.3048, 0.5211, 0.6565], ["O", 0.4855, 0.766, 0.673], ["O", 0.6634, 0.72, 0.7559], ["O", 0.8256, 0.7852, 0.6625], ["O", 0.4654, 0.9907, 0.6317], ["O", 0.434, 0.5907, 0.5339], ["O", 0.7587, 0.1765, 0.8813], ["O", 0.106, 0.5674, 0.7294], ["O", 0.9677, 0.0263, 0.6938], ["O", 0.0048, 0.6351, 0.5041], ["O", 0.3155, 0.2842, 0.3054], ["Hf", 0.6162, 0.7803, 0.3184], ["Hf", 0.0379, 0.6289, 0.4198], ["O", 0.7183, 0.1799, 0.7088], ["O", 0.3793, 0.1475, 0.5911], ["O", 0.9787, 0.9943, 0.3924], ["O", 0.3761, 0.8052, 0.8603], ["O", 0.4388, 0.9737, 0.4143], ["O", 0.6477, 0.3612, 0.9044], ["Hf", 0.9846, 0.4382, 0.5424], ["O", 0.485, 0.7727, 0.4584], ["O", 0.6107, 0.0349, 0.5124], ["Al", 0.8351, 0.0904, 0.305], ["O", 0.8763, 0.2461, 0.3335], ["O", 0.2938, 0.1973, 0.4817], ["Hf", 0.3814, 0.6828, 0.6044], ["O", 0.6116, 0.7841, 0.5737], ["O", 0.3873, 0.9953, 0.3001], ["O", 0.2449, 0.531, 0.3617], ["O", 0.5944, 0.0239, 0.7931], ["Hf", 0.467, 0.3497, 0.6297], ["O", 0.6749, 0.9857, 0.2707], ["O", 0.7369, 0.1443, 0.6033], ["O", 0.042, 0.7529, 0.7352], ["O", 0.4698, 0.7755, 0.7722], ["O", 0.6438, 0.205, 0.2895], ["Hf", 0.6881, 0.5738, 0.3917], ["O", 0.1605, 0.2549, 0.7797], ["O", 0.1714, 0.75, 0.3473], ["O", 0.0759, 0.911, 0.3115], ["O", 0.7769, 0.4614, 0.4246], ["Al", 0.0305, 0.0801, 0.7645], ["O", 0.1843, 0.9623, 0.6586], ["O", 0.2632, 0.0608, 0.3789], ["O", 0.5898, 0.5764, 0.873], ["Hf", 0.8506, 0.1231, 0.6651], ["O", 0.3224, 0.8857, 0.7413], ["O", 0.9435, 0.4742, 0.6155], ["Hf", 0.5408, 0.022, 0.3423], ["O", 0.7134, 0.953, 0.7039], ["Hf", 0.7736, 0.204, 0.7999], ["Al", 0.4492, 0.9031, 0.4831], ["O", 0.8565, 0.7815, 0.5536], ["H", 0.5847, 0.2051, 0.261], ["H", 0.655, 0.9879, 0.2314], ["H", 0.3901, 0.2821, 0.2877], ["H", 0.6213, 0.6457, 0.2331], ["H", 0.3353, 0.8206, 0.8923], ["H", 0.5096, 0.5779, 0.8842], ["H", 0.6643, 0.2858, 0.9036], ["H", 0.8286, 0.1975, 0.9083]]}, "definitions": "The barrier for holes is the channel's valence edge less the insulator's, and that for electrons is the insulator's conduction edge less the channel's. By our own rule, the glass's valence edge passes over one filled level for every 20 anions, which in oxides usually puts it 0.2 to 0.7 eV under the highest, and with nitrogen can put it further. Its conduction edge passes over up to as many empty levels that are spread over fewer than ten atoms.", "run_times": ["r²SCAN and HSE06 on the channel in our DFT code, 2 runs (3 to 12 atoms): 24 to 45 s each on 16 vCPUs (AMD EPYC, Intel Xeon).", "melt, quench and vibrations of the glass with PET-MAD, 6 runs (114 atoms): 2,317 to 2,909 s each on 4 vCPUs (AMD EPYC).", "r²SCAN relaxation of the glass in our DFT code, 6 runs (114 atoms): 196 to 564 s each on 16 vCPUs (AMD EPYC, Intel Xeon).", "levels of the glass in our DFT code, once with HSE06 and twice with dielectric-dependent PBE0, 6 runs (114 atoms): 466 to 752 s each on 16 vCPUs (AMD EPYC).", "melt and quench of the film with PET-MAD, 16 runs (143 atoms): 2,256 to 2,747 s each on 4 vCPUs (AMD EPYC).", "relaxation of the sheet on the film with PET-MAD and D3, 16 runs (179 atoms): 626 to 831 s each on 4 vCPUs (AMD EPYC).", "r²SCAN+rVV10 relaxation of the stack in our DFT code, 16 runs (179 atoms): 113 to 204 s each on 16 vCPUs (AMD EPYC, Intel Xeon)."]}